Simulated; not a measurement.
{"material": "Fd-3m ScNi₂(111) on P6₃/mmc Tc(0001)", "family": "joints between two conductors", "design": {"substrate": "Tc", "film": "ScNi2", "fit": 1}, "method": "One abrupt interface between two stoichiometric slabs in vacuum, at 0 K, with the film strained to the substrate. Each crystal was relaxed beforehand in r²SCAN+rVV10 in VASP. The learned potential PET-MAD ranked its faces and endings, and with D3 chose the arrangement, and but for a ferromagnet set the film's thinning and inner displacements and each slab's far face, which DFT holds as they are. r²SCAN+rVV10 in our DFT code (PAW, 480 eV, dipole correction) relaxed up to 6 Å on each side of the interface, and the same atoms of each slab alone, for up to three pairs of endings. The values are those of the pair with the highest work of separation less what its two cuts cost in the potential.", "check_against_measurements": {"summary": "The works were compared with published values for 30 pairs. The 6 pairs of solid elements, whose values rest on estimated surface energies, were 0.27 J/m² off (root mean square), but the 24 of a metal on a carbide, nitride or boride, mostly measured as liquid drops and then raised by 28% (the median by which the solid metals' calculated surface energies exceed their liquids' measured surface tensions), were 1.3 J/m² too high on average, and their differences hardly beat predicting none (1.15 against 1.26 J/m²). The work functions of 41 faces, nearly all of elements, were 0.31 eV off, and 0.11 eV too low on average. Works between other compounds, and the distance, are unchecked. About a fifth of the library was added after this comparison: most of its magnets, ordered alloys and semimetals, every crystal of over 24 atoms, and those with Pr, Nd or a noble gas.", "properties": {"work of separation": {"bar": "missed, with an error in a change of 1.18 J/m², against a bar of 0.45 and 1.44 for predicting no change", "least_change_taken_as_resolved": "1.45 J/m²"}, "contact potential": {"bar": "missed, with an error in a change of 0.41 eV, against a bar of 0.30 and 0.82 for predicting no change", "least_change_taken_as_resolved": "0.45 eV"}}}, "known_limit": "Where a line on other endings gives only their values, their warnings weren't printed. Such an ending may have a field, charge in its bands, next to no gap or rearranged atoms, as about half of those in a test of junctions did.", "warnings": ["Nothing tests whether the two crystals would react, or whether this interface could be grown. Other faces, endings or oxygen contents can give very different values."], "substrate": {"formula": "Tc", "space_group": "P6_3/mmc", "lattice_lengths_A": [2.733, 2.733, 4.377], "face": "(0001)", "cells_in_the_ending": 1, "outer_planes_before_relaxing": "Tc, Tc at 2.2 Å", "bare_work_function_eV": 4.76}, "film": {"formula": "ScNi2", "space_group": "Fd-3m", "lattice_lengths_A": [6.838, 6.838, 6.838], "face": "(111)", "cells_in_the_ending": 1, "outer_planes_before_relaxing": "Ni₃, Sc at 1.5 Å, Ni at 2.0 Å, Sc at 2.5 Å", "bare_work_function_eV": 4.83}, "fit": "1 cell of ScNi₂(111) on 3 of Tc(0001), with [1-10] along [1-100], in 19.4 Å² and 36 atoms; the film is strained by −2.1% and −2.1% in the plane and +1.6% along its normal", "values": {"work_of_separation_J_per_m2": 4.88, "shortest_distance_across_A": 2.53, "contact_potential_eV": 0.07}, "standard_errors": {}, "definitions": {"work_of_separation_J_per_m2": "The energy to part the interface into two relaxed slabs, with the film still strained.", "shortest_distance_across_A": "The shortest distance between an atom of the substrate and one of the film.", "contact_potential_eV": "The film's work function less the substrate's, on the bare faces that join."}, "search": ["the learned potential PET-MAD, with D3's dispersion, relaxed 30 placings of 3 pairs of endings, and has a work of separation of 5.39 J/m² for this one", "Tc ends, before relaxing and in one cell of its face, in Tc, Tc at 2.2 Å", "ScNi₂ ends, before relaxing and in one cell of its face, in Ni₃, Sc at 1.5 Å, Ni at 2.0 Å, Sc at 2.5 Å"], "other_endings": ["in the same DFT with ScNi₂ ending in Sc, Ni at 0.5 Å, Sc at 1.0 Å, Ni₃ at 2.5 Å, which ranks 0.92 J/m² behind: contact potential −1.05 eV and work of separation 3.98 J/m²"], "bonding": "shortest distance across 2.53 Å (Ni–Tc, the film's atom first); contacts within 1.17 times their covalent radii and 0.7 Å of both atoms' shortest: Ni–Tc 61.8 per nm² at 2.53–2.96 Å, Sc–Tc 5.2 per nm² at 2.95 Å", "structure": {"cell_A": [[0.0, 4.734, 0.0], [-4.1, -2.367, 0.0], [0.0, 0.0, 38.4]], "symbols": "Tc Tc Tc Tc Tc Tc Tc Tc Tc Tc Tc Tc Tc Tc Tc Tc Tc Tc Sc Ni Sc Ni Ni Ni Sc Ni Sc Ni Ni Ni Sc Ni Sc Ni Ni Ni", "substrate_atoms": 18, "positions_from_the_learned_potential_A": [[-2.73, 1.58, 7.53], [-1.36, 0.8, 9.63], [-2.73, 1.58, 11.84], [-1.37, 0.79, 14.03], [-2.74, 1.61, 16.2], [-1.36, 0.79, 18.26], [-4.09, -0.79, 7.53], [-2.73, -1.57, 9.63], [-4.1, -0.79, 11.84], [-2.73, 3.15, 13.96], [-4.07, -0.81, 16.2], [-2.73, 3.15, 18.65], [-1.36, -0.79, 7.53], [-4.09, 0.8, 9.63], [-1.37, 3.94, 11.84], [-0.0, 3.16, 14.03], [-1.4, 3.92, 16.2], [-4.1, 0.78, 18.25], [-2.73, 3.15, 30.87], [-1.36, 0.78, 30.31], [-4.09, 0.78, 29.73], [-2.05, 1.97, 28.34], [-4.09, -1.59, 28.34], [-2.05, -0.41, 28.34], [-4.09, 0.78, 26.81], [-2.73, 3.15, 26.33], [-1.36, 0.78, 25.8], [-3.41, -0.4, 24.35], [-1.37, 3.15, 24.35], [-3.41, 1.97, 24.35], [-1.36, 0.78, 22.83], [-4.09, 0.78, 22.39], [-2.73, 3.15, 21.61], [-0.71, 4.32, 20.39], [-2.73, 0.81, 20.39], [-0.65, 1.95, 20.39]], "relaxed_positions_A": [[-2.73, 1.58, 7.53], [-1.36, 0.8, 9.63], [-2.73, 1.58, 11.84], [-1.35, 0.77, 14.0], [-2.73, 1.61, 16.22], [-1.35, 0.78, 18.24], [-4.09, -0.79, 7.53], [-2.73, -1.57, 9.63], [-4.1, -0.79, 11.84], [-2.72, 3.15, 13.91], [-4.05, -0.82, 16.22], [-2.73, 3.15, 18.67], [-1.36, -0.79, 7.53], [-4.09, 0.8, 9.63], [-1.37, 3.94, 11.84], [0.02, 3.14, 14.01], [-1.4, 3.92, 16.22], [-4.09, 0.78, 18.21], [-2.72, 3.15, 30.88], [-1.35, 0.78, 30.33], [-4.08, 0.78, 29.74], [-2.04, 1.97, 28.35], [-4.08, -1.59, 28.35], [-2.04, -0.41, 28.35], [-4.09, 0.79, 26.82], [-2.72, 3.15, 26.35], [-1.35, 0.78, 25.82], [-3.4, -0.4, 24.35], [-1.36, 3.15, 24.35], [-3.4, 1.97, 24.35], [-1.35, 0.79, 22.85], [-4.09, 0.78, 22.37], [-2.72, 3.15, 21.62], [-0.72, 4.3, 20.36], [-2.72, 0.84, 20.36], [-0.62, 1.93, 20.36]], "largest_force_eV_per_A": 0.045}, "run_times": ["structure search with the learned potential PET-MAD and D3 (36 atoms): 97 s on 16 vCPUs (AMD EPYC).", "r²SCAN+rVV10 relaxation of a slab in our DFT code, 5 runs (18 to 36 atoms): 20 to 93 s each on 16 vCPUs (AMD EPYC, Intel Xeon).", "r²SCAN+rVV10 single point of a slab in our DFT code, 5 runs (18 to 36 atoms): 22 to 99 s each on 16 vCPUs (AMD EPYC, Intel Xeon)."]}